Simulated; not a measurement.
{"formula": "BaZn2AlSi", "space_group": "I4mm", "property": "relaxed structure and formation energy", "method": {"name": "r²SCAN", "program": "dft", "known_error": "On alloys and other crystals with few anions or none in our tests, it missed measured formation enthalpies by 0.05 eV per atom and volumes by 1.5% on average. Its competing phases and elements may have used any of our builds. Put on one zero, their energies agreed within 0.13 meV per atom in nine of ten, but about one magnetic run in fifty ended in another state."}, "notes": ["A learned potential took the relaxation's first steps, and DFT finished it. No distortion of lower symmetry was looked for, except any that an order of spins or orbitals brings, so the crystal may be unstable against one.", "The hull is built from a list of measured and predicted phases of these elements, in the same method. Most of those were relaxed by a learned potential and then loosely by DFT, which in a few left the potential's cell as it was.", "The states at the Fermi level are averaged over about 0.1 eV.", "The formation energy is relative to bcc Ba, hcp Zn, fcc Al and diamond Si.", "Our list of phases has no other structure of this formula, so none was compared."], "structure": {"cell": {"a": 4.46, "c": 10.784}, "sites": [["Ba", "2a", 0, 0, 0], ["Zn", "4b", 0, 0.5, 0.2474], ["Al", "2a", 0, 0, 0.3794], ["Si", "2a", 0, 0, 0.62]], "relaxed_in": "r²SCAN", "before_relaxation": {"source": "a calculated one from the Open Quantum Materials Database", "space_group": "I4mm", "cell": {"a": 4.479, "c": 10.817}, "sites": [["Ba", "2a", 0, 0, 0], ["Zn", "4b", 0, 0.5, 0.2466], ["Al", "2a", 0, 0, 0.3792], ["Si", "2a", 0, 0, 0.6189]]}}, "values": {"formation_energy_eV_per_atom": -0.302, "energy_above_hull_meV_per_atom": 43, "cohesive_energy_eV_per_atom": 2.95, "band_gap_eV": 0.0, "states_at_fermi_level_per_eV_per_atom": 0.32, "unenhanced_sommerfeld_coefficient_mJ_per_K2_per_mol_of_atoms": 0.75, "density_g_per_cm3": 5.0, "volume_Å3_per_atom": 21.45, "magnetic_order": "none", "dimensions_of_bonding": 3, "is_polar": true, "nearest_neighbours_Å": {"Al–Si": 2.59, "Zn–Si": 2.62, "Ba–Si": 3.41}, "neighbours": {"Ba": "4 Si at 3.41 Å, 4 Al at 3.41 Å and 8 Zn (4 at 3.48 and 4 at 3.52 Å)", "Zn": "2 Si at 2.62 Å, 2 Al at 2.65 Å, 4 Zn at 3.15 Å and 4 Ba (2 at 3.48 and 2 at 3.52 Å)", "Al": "1 Si at 2.59 Å, 4 Zn at 2.65 Å and 4 Ba at 3.41 Å", "Si": "1 Al at 2.59 Å, 4 Zn at 2.62 Å and 4 Ba at 3.41 Å"}, "lowest_mixture_of_other_formulas": [{"formula": "BaZn13", "space_group": "Fm-3c", "share_of_atoms": 0.386, "formation_energy_eV_per_atom": -0.216, "structure_is_from": "the Materials Project"}, {"formula": "Ba3ZnAl2Si3", "space_group": "P-62m", "share_of_atoms": 0.372, "formation_energy_eV_per_atom": -0.477, "structure_is_from": "our own calculations"}, {"formula": "BaAl2Si2", "space_group": "Pnma", "share_of_atoms": 0.19, "formation_energy_eV_per_atom": -0.369, "structure_is_from": "the Materials Project"}, {"formula": "BaAl4", "space_group": "I4/mmm", "share_of_atoms": 0.052, "formation_energy_eV_per_atom": -0.28, "structure_is_from": "the Materials Project"}], "energy_above_that_mixture_meV_per_atom": 43}, "notes_on_the_results": {"notes": ["No lower state came from starting with parallel spins."]}, "run_times": {"relaxation_and_ground_state": ["The learned potential PET-MAD, first guess at the structure, which DFT may not use (5 atoms): 14 s on 4 vCPUs (AMD EPYC).", "r²SCAN single point, 5 runs (5 atoms): from 5 s (288 k-points, light settings) to 12 s (864 k-points) on 4 vCPUs (AMD EPYC), summing to 46 s.", "r²SCAN relaxation, 2 runs (5 atoms, 5 steps): 13 s (400 k-points) and 20 s (864 k-points) on 4 vCPUs (AMD EPYC).", "r²SCAN single point with band energies (5 atoms, 400 k-points, bands at 184 k-points): 23 s on 4 vCPUs (AMD EPYC).", "Together these used 7.7 vCPU-minutes."]}}